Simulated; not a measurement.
{"material": "A free film of polar orthorhombic (Pca2₁) ZrO2 with (010) faces, 8 layers of cations thick, with its lattice free, bare", "series": ["A free film of polar orthorhombic (Pca2₁) ZrO2 with (010) faces, 8 layers of cations thick, bare. What changes is the strain.", "A free film of polar orthorhombic (Pca2₁) ZrO2 with (010) faces, with its lattice free, bare. What changes is the thickness.", "A free film of a compound in the phase polar orthorhombic (Pca2₁) with (010) faces, 8 layers of cations thick, with its lattice free, bare. What changes is the compound.", "A free film of ZrO2 with faces that come from the fluorite cube's {100}, 8 layers of cations thick, with its lattice free, bare. What changes is the phase and its face."], "method": "Plane-wave PAW DFT in VASP 6.6.1, with static nuclei and a 600 eV cutoff, on a neutral periodic film of Zr16O32 with 14 Å of vacuum and a dipole correction. It was cut from the crystal's r²SCAN+rVV10 structure (indexed on a cell of 5.273, 5.062 and 5.085 Å at 90.0°, 90.0° and 90.0°), with a face of 5.085 × 5.273 Å at 90.0°. Energies are on a 2×2 k-mesh that is shifted off Γ. Levels are on a 2×2 one with Γ, which can miss a band's edge, and so are HSE06's energies, as differences from r²SCAN+rVV10's. One-shot HSE06 is HSE06's energy and levels on r²SCAN+rVV10's orbitals, without self-consistency. There is no vibrational energy, substrate or electrode. It began as the film that was found at that lattice with the help of the learned potential PET-MAD, whose search is in its own record, and r²SCAN+rVV10 then relaxed its atoms and its face's cell, with steps from PET-MAD. Areas are those before that, and its bonds are compared with the crystal's with that strain undone. Every atom was free, with no symmetry. The other functionals' values are single points on that structure and on its crystal's. By our own marks, a film keeps its phase if at most a twentieth of its middle layers' bonds break, as few are new, and as vectors they lie within 0.35 Å of the crystal's on average. A bond that moves by over 1.2 Å counts as broken.", "known_errors": ["r²SCAN+rVV10's bare surface energies, as means over Wulff shapes, against 17 measured on oxides, nearly all by calorimetry on powders: 28% off on average (our mark is 25%), and 7 are too large in size; the changes between them are 79% off (mark 50%), and 37 of 49 go the right way. This missed our marks. The measurements disagree too: monoclinic ZrO2 has 3.45 J/m² by its heat of solution (Radha et al., 2009), and 1.93 by that of adsorbing water (Drazin and Castro, 2015).", "r²SCAN+rVV10's shifts of the outer atoms, against 18 from diffraction on TiO2, Al2O3, MgO and ZnO: 64% off on average (our mark is 40%), and 12 are too large in size; 16 of 18 have the right sign. This missed our marks.", "The crystals' ionisation energies in HSE06, one-shot or self-consistent, against 9 from photoemission on oxides and GaN: 7% off on average (our mark is 10%), and 3 are too large in size; the changes between them are 71% off (mark 50%), and 24 of 27 go the right way. This missed our marks.", "A search with twice the effort, from another seed, found a lower form, by over 0.02 J/m², in 0 of 40 bare films that keep their phase. The largest gain was 0.00 J/m², or 0% of their mean surface energy.", "The records give the forms so found, but a film with no such start may have missed as much.", "In PBEsol, Quantum ESPRESSO's energies for each area differ from VASP's by 1.1% on average, in 82 of our bare films.", "On average over the 319 of our bare ZrO2 films that had both, one-shot HSE06 differs from self-consistent HSE06 by 0.2% in the energy for each area, +0.05 eV (+0.6%) in the ionisation energy and +0.12 eV (+2.4%) in the gap."], "doubts": ["Some of these results are doubtful; see the notes after them."], "thickness_at_the_crystal's_density_nm": 2.02, "r²SCAN+rVV10_phase": "Of the 68 bonds that its middle has as cut, it has broken 0, and it has made 0 new. As vectors they lie 0.04 Å from the crystal's. The coordination there is 6.8. So it keeps its phase.", "energies": {"about": "The film's energy over that of its crystal, for the area of its two faces, so it's their mean.", "surface_energy_J_per_m2": {"r²SCAN+rVV10": 2.082, "r²SCAN": 1.846, "PBEsol": 1.7, "LDA": 1.929, "one-shot HSE06": 1.733, "HSE06": 1.73, "spread_as_percent_of_the_main_value": 18}, "the_compound's_usual_phase": "monoclinic (P2₁/c)", "the_film's_energy_over_that_phase's_crystal_meV_per_cation": {"r²SCAN+rVV10": 470.2, "r²SCAN": 436.2, "PBEsol": 407.9, "LDA": 443.6, "one-shot HSE06": 424.9, "HSE06": 424.6}, "its_own_crystal's_part_of_that_meV_per_cation": {"r²SCAN+rVV10": 34.8, "r²SCAN": 50.0, "PBEsol": 52.3, "LDA": 40.1, "one-shot HSE06": 62.4, "HSE06": 62.7}}, "r²SCAN+rVV10_stress": {"principal_strains_percent": [0.81, -0.52], "energy_gained_by_freeing_the_lattice_meV_per_cation": 2.4}, "r²SCAN+rVV10_polarisation": {"cations'_mean_shift_against_the_anions_along_x_y_and_the_normal_A": {"in_the_crystal": [-0.289, 0.0, 0.0], "in_the_film's_middle": [-0.293, 0.0, 0.0]}, "about_that_shift": "The film's is the crystal's, plus the mean change in each middle cation's offset from the centre of the 8 anions that are its nearest in the unstrained crystal.", "that_shift_in_the_middle_along_the_crystal's_as_percent_of_it": 101}, "levels_eV": {"the_top's_vacuum_over_the_bottom's": {"r²SCAN+rVV10": 0.0, "r²SCAN": 0.0, "PBEsol": 0.0, "LDA": 0.0, "HSE06": 0.0}, "about_the_edges": "Against the vacuum beside each face. The film's own edges are its last filled and first empty levels, wherever in the film they lie. The crystal's edges are those of the bulk, placed by the mean potential at the middle layers' cations, so they leave out surface states and confinement.", "the_film's_own_edges": {"r²SCAN+rVV10": {"top": {"ionisation_energy": 7.43, "electron_affinity": 3.32}, "bottom": {"ionisation_energy": 7.43, "electron_affinity": 3.32}, "gap": 4.11}, "one-shot HSE06": {"top": {"ionisation_energy": 8.17, "electron_affinity": 2.91}, "bottom": {"ionisation_energy": 8.17, "electron_affinity": 2.91}, "gap": 5.25}, "HSE06": {"top": {"ionisation_energy": 8.14, "electron_affinity": 2.99}, "bottom": {"ionisation_energy": 8.14, "electron_affinity": 2.99}, "gap": 5.15}}, "the_crystal's_edges": {"r²SCAN+rVV10": {"top": {"ionisation_energy": 7.67, "electron_affinity": 3.29}, "bottom": {"ionisation_energy": 7.67, "electron_affinity": 3.29}, "gap": 4.38}, "one-shot HSE06": {"top": {"ionisation_energy": 8.42, "electron_affinity": 2.81}, "bottom": {"ionisation_energy": 8.42, "electron_affinity": 2.81}, "gap": 5.61}, "HSE06": {"top": {"ionisation_energy": 8.43, "electron_affinity": 2.92}, "bottom": {"ionisation_energy": 8.43, "electron_affinity": 2.92}, "gap": 5.51}}}, "r²SCAN+rVV10_structure": {"about": "Coordinations are Hoppe's effective ones, with their weighted bond lengths. An anion's charge is Bader's, with its hydrogens'. A face's anions are those down to 1.2 Å under its outer layer of cations.", "space_group_within_0.05_A": "Pca2_1", "its_cut_leaves_two_like_faces": true, "the_crystal": {"coordination": 6.8, "bond_A": 2.148, "bader_charge_e": 2.68, "anions": ["4 O on 3 cations at 2.12 Å, -1.33 e", "4 O on 4 cations at 2.19 Å, -1.35 e"]}, "layers_of_cations_from_the_top": {"coordination": [5.4, 6.8, 6.8, 6.8, 6.8, 6.8, 6.8, 5.4], "bond_A": [2.087, 2.147, 2.155, 2.15, 2.15, 2.155, 2.147, 2.087], "bader_charge_e": [2.58, 2.67, 2.68, 2.68, 2.68, 2.68, 2.67, 2.58]}, "spacings_between_them_A": [2.274, 2.711, 2.346, 2.704, 2.346, 2.711, 2.274], "their_changes_from_the_crystal's_percent": [-3.6, 0.3, -0.5, 0.0, -0.5, 0.3, -3.6], "each_face's_anions_and_any_foreign_ones_inside": {"top": ["2 O on 2 cations at 1.99 Å, -1.22 e", "2 O on 4 cations at 2.24 Å, -1.38 e"], "bottom": ["2 O on 2 cations at 1.99 Å, -1.22 e", "2 O on 4 cations at 2.24 Å, -1.38 e"]}, "cell_A": [[5.126, 0.0, 0.0], [0.0, 5.246, 0.0], [0.0, 0.0, 33.4]], "fractional_positions": {"O": "0.9014 0.6619 0.7900; 0.4013 0.8420 0.7899; 0.9805 0.2319 0.7351; 0.4805 0.2719 0.7351; 0.9920 0.7539 0.7171; 0.4920 0.7498 0.7171; 0.6065 0.1309 0.6627; 0.1065 0.3726 0.6627; 0.1146 0.8751 0.6395; 0.6145 0.6283 0.6395; 0.4945 0.2662 0.5817; 0.9945 0.2368 0.5817; 0.9945 0.7363 0.5695; 0.4945 0.7668 0.5694; 0.1068 0.3699 0.5108; 0.6068 0.1332 0.5108; 0.6068 0.6332 0.4892; 0.1068 0.8699 0.4892; 0.4946 0.2668 0.4305; 0.9946 0.2363 0.4305; 0.9946 0.7368 0.4183; 0.4946 0.7662 0.4183; 0.6147 0.1282 0.3605; 0.1147 0.3750 0.3605; 0.1067 0.8726 0.3372; 0.6068 0.6308 0.3372; 0.4922 0.2497 0.2829; 0.9923 0.2538 0.2829; 0.4807 0.7718 0.2649; 0.9807 0.7318 0.2649; 0.4014 0.3421 0.2101; 0.9015 0.1617 0.2100", "Zr": "0.2231 0.5673 0.7600; 0.7231 0.9364 0.7600; 0.7359 0.4587 0.6919; 0.2360 0.0450 0.6919; 0.7447 0.9675 0.6107; 0.2448 0.5358 0.6107; 0.7432 0.4692 0.5405; 0.2432 0.0337 0.5405; 0.2433 0.5337 0.4595; 0.7433 0.9692 0.4595; 0.2449 0.0357 0.3893; 0.7449 0.4674 0.3893; 0.2362 0.5450 0.3081; 0.7361 0.9586 0.3081; 0.7233 0.4364 0.2400; 0.2233 0.0672 0.2400"}}, "notes_on_the_results": {"doubts": ["It isn't the lowest form, as even at the crystal's own lattice a film that we count as having left this phase lies 0.11 J/m² lower in r²SCAN+rVV10."]}, "run_times": ["a crystal's r²SCAN+rVV10 relaxation in VASP, with steps from PET-MAD, 2 runs (12 atoms): 274 to 1,361 s each on 16 vCPUs (AMD EPYC).", "a search of the faces with the learned potential PET-MAD, 2 runs (48 atoms): 162 to 326 s each on 16 vCPUs (AMD EPYC).", "a film's r²SCAN+rVV10 relaxation in VASP, with steps from PET-MAD, 4 runs (48 atoms): 449 to 1,102 s each on 16 vCPUs (AMD EPYC).", "relaxations with the learned potential PET-MAD, 4 runs (48 atoms): 33 to 91 s each on 8 vCPUs (AMD EPYC, Intel Xeon).", "a film's single points in VASP, in r²SCAN+rVV10, r²SCAN, PBEsol and the LDA, with Bader's charges by critic2 (48 atoms): 1,025 s on 16 vCPUs (AMD EPYC).", "a film's one-shot HSE06 single point in VASP, after one in r²SCAN+rVV10 (48 atoms): 834 s on 16 vCPUs (AMD EPYC).", "a film's HSE06 single point in VASP, after one in r²SCAN+rVV10 (48 atoms): 5,202 s on 32 vCPUs (AMD EPYC).", "a crystal's single points in VASP, in r²SCAN+rVV10, r²SCAN, PBEsol and the LDA, with Bader's charges by critic2 (12 atoms): 230 s on 8 vCPUs (AMD EPYC).", "a crystal's one-shot HSE06 single point in VASP, after one in r²SCAN+rVV10, 3 runs (12 atoms): 86 to 197 s each on 8 vCPUs (AMD EPYC).", "a crystal's HSE06 single point in VASP, after one in r²SCAN+rVV10 (12 atoms): 710 s on 16 vCPUs (Intel Xeon).", "a crystal's single points in VASP, in r²SCAN+rVV10, r²SCAN, PBEsol and the LDA, with Bader's charges by critic2, 2 runs (12 atoms): 179 to 240 s each on 16 vCPUs (AMD EPYC).", "a crystal's HSE06 single point in VASP, after one in r²SCAN+rVV10, 2 runs (12 atoms): 1,148 to 1,197 s each on 32 vCPUs (AMD EPYC)."]}